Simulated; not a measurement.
{"formula": "BaB2Se6", "space_group": "Cmce", "property": "large polarons", "method": {"name": "r²SCAN, by Fröhlich's model and Feynman's solution of it, from the band masses, the Born charges and the vibrations at Γ", "program": "dft", "known_error": "In our tests on six simple semiconductors and halides, the electrons' coupling lay within 20% of the value that follows from measurements in five (listed by Devreese, arXiv:cond-mat/0004497) and was half of it in CuCl (whose measured phonon we took from memory), and holes, edges of d or f bands and compounds of Pb, Bi or Po weren't tested."}, "notes": ["Spin–orbit coupling is left out. Where an edge is made of the levels of Se, other than s levels, it can change that carrier's mass severalfold, and the other values change with the mass.", "Masses are in electron masses, at the polar phonons' energy from each band edge, and α is the Fröhlich coupling. The model leaves out short-range forces, which can trap a carrier whatever its α.", "Here k is in the reciprocal vectors of the cell that is given.", "The remaining notes are on the crystal's structure and ground state.", "The gap in r²SCAN is typically 20 to 30% too narrow, by our tests."], "caution": "Some of these results are doubtful; see the notes after them.", "values": {"electron_frohlich_coupling": null, "electron_polaron_binding_meV": null, "electron_polaron_mass_m_e": null, "hole_frohlich_coupling": null, "hole_polaron_binding_meV": null, "hole_polaron_mass_m_e": null, "mean_longitudinal_polar_phonon_meV": null}, "structure": {"cell": {"a": 11.398, "b": 7.715, "c": 10.515}, "sites": [["Ba", "4a", 0, 0, 0], ["B", "8d", 0.3867, 0, 0], ["Se", "8f", 0, 0.0993, 0.3634], ["Se", "16g", 0.208, 0.1853, 0.5921]], "relaxed_in": "r²SCAN", "starting_structure": "a measured one from the Crystallography Open Database"}, "ground_state": {"method": "r²SCAN", "program": "dft", "energy_above_hull_meV_per_atom": 4, "magnetic_order": "none"}, "notes_on_the_results": {"notes": ["A polar vibration is so soft that the coupling depends on small errors in the forces. The lowest polar one lies at 1 cm⁻¹, and its kinetic energy is 59% Ba and 40% Se. Adding (2.5 meV)² to the square of each vibration's energy changes the coupling by more than our limit of 8%.", "ε∞ is 5.66 and ε₀ is too large to be sure of, and 1/ε∞ − 1/ε₀, as a mean over directions, is 0.128. The longitudinal polar modes that screen most lie between 2 and 18 meV. One mean stands for them only roughly. Of all this, only ε∞ counts as a value.", "Electrons, at a point near k = (0.56, 0, 0): the conductivity mass is 1.6, and α uses ⟨√m⟩² = 1.8. Summed over the polar modes, α is 8.54, and with a mean phonon of 7 meV the length √(ħ/2mω) is 17.7 Å. The polaron is bound by 73.1 meV, and its mass is 160. With the band's anisotropy, the coupling is taken to add to the polaron's mass as α = 9.83 would in a round band. By direction and band, the masses run from about 0.88 to 2.9 or more, so one mass stands for them only roughly. The polaron's binding and mass are unsure, since so strongly coupled a carrier may well trap itself and hop, which a large polaron's model doesn't describe. At 0.24 Å⁻¹ from this edge the band is still within 0.02 eV of it, where even the heaviest fitted mass would put it 0.08 eV away. So these carriers are heavier along that way than the model takes them to be, and their values are rough. Another valley at a point near k = (0, 0.38, 0), 0.07 eV further from the gap, is left out. None of these numbers for the electrons counts as a value, since they rest on that soft vibration.", "Holes, at the zone-boundary point k = (1, 0, 0): the conductivity mass is 0.67, and α uses ⟨√m⟩² = 0.70. Summed over the polar modes, α is 5.39, and with a mean phonon of 7 meV the length √(ħ/2mω) is 28.3 Å. The polaron is bound by 39.9 meV, and its mass is 4.0. With the band's anisotropy, the coupling is taken to add to the polaron's mass as α = 5.80 would in a round band. The polaron's mass is unsure, since at so strong a coupling it rises steeply with any error in α, and the carrier may trap itself. None of these numbers for the holes counts as a value, since they rest on that soft vibration.", "The lowest vibration at Γ, at 1 cm⁻¹, is too near zero to tell whether the crystal would distort."]}, "run_times": {"this_property": ["r²SCAN DFPT Γ-point phonons, permittivity and Born charges with their ground state (18 atoms, 32 k-points, further k-points of its own for the field's response): 1.8 min on 16 vCPUs (AMD EPYC).", "r²SCAN DFPT Γ-point phonons with their ground state (18 atoms, 144 k-points): 2.5 min on 16 vCPUs (AMD EPYC).", "r²SCAN single point with band energies, 2 runs (18 atoms, 24 k-points): 14 s (bands at 56 k-points) and 21 s (bands at 99 k-points) on 16 vCPUs (AMD EPYC).", "r²SCAN single point with band energies, 3 runs (18 atoms, 24 k-points): from 8 s (bands at 1 k-point) to 13 s (bands at 8 k-points) on 4 vCPUs (AMD EPYC), summing to 33 s.", "Together these used 80 vCPU-minutes."]}}